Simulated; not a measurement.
{"material": "Pm-3n Nb₃Pt(100) on Fm-3m TaN(100)", "family": "joints between two conductors", "design": {"substrate": "TaN Fm-3m", "film": "Nb3Pt", "fit": 1}, "method": "One abrupt interface between two stoichiometric slabs in vacuum, at 0 K, with the film strained to the substrate. Indices are on the axes of each space group's standard setting. Each crystal was relaxed beforehand in r²SCAN+rVV10 in VASP. The learned potential PET-MAD ranked its faces and endings, and with D3 chose the arrangement, and but for magnetic metals and some other magnets set the film's thinning and inner displacements and each slab's far face, which DFT holds as they are. r²SCAN+rVV10 in our DFT code (PAW, 480 eV, dipole correction) relaxed up to 6 Å on each side of the interface, and the same atoms of each slab alone, for up to three pairs of endings. The values are those of the pair with the highest work of separation less the cost of its two cuts, which is the potential's less what the bare slabs gain in DFT.", "check_against_measurements": {"summary": "The works were compared with published values for 30 pairs. The 6 pairs of solid elements, whose values rest on estimated surface energies, were 0.27 J/m² off (root mean square), but the 24 of a metal on a carbide, nitride or boride, mostly measured as liquid drops and then raised by 28% (the median by which the solid metals' calculated surface energies exceed their liquids' measured surface tensions), were 1.3 J/m² too high on average, and their differences hardly beat predicting none (1.15 against 1.26 J/m²). The work functions of 41 faces, nearly all of elements, were 0.31 eV off, and 0.11 eV too low on average. Works between other compounds, and the distance, are unchecked. About a fifth of the library was added after this comparison: most of its magnets, ordered alloys and semimetals, every crystal of over 24 atoms, and those with Pr, Nd or a noble gas.", "properties": {"work of separation": {"bar": "missed, with an error in a change of 1.18 J/m², against a bar of 0.45 and 1.44 for predicting no change", "least_change_taken_as_resolved": "1.45 J/m²"}, "contact potential": {"bar": "missed, with an error in a change of 0.41 eV, against a bar of 0.30 and 0.82 for predicting no change", "least_change_taken_as_resolved": "0.45 eV"}}}, "warnings": ["Nothing tests how far the two crystals would react in time, or whether this interface could be grown. Other faces, endings or oxygen contents can give very different values."], "substrate": {"formula": "TaN", "space_group": "Fm-3m", "lattice_lengths_A": [4.389, 4.389, 4.389], "face": "(100)", "cells_in_the_ending": 1, "outer_planes_before_relaxing": "TaN, TaN at 2.2 Å", "on_the_relaxed_bare_face": "each element's outermost atom lies at a depth of 0.0 Å for N and 0.4 Å for Ta", "bare_work_function_eV": 3.17}, "film": {"formula": "Nb3Pt", "space_group": "Pm-3n", "lattice_lengths_A": [5.159, 5.159, 5.159], "face": "(100)", "cells_in_the_ending": 1, "outer_planes_before_relaxing": "Nb₂Pt, Nb at 1.3 Å, Nb₂Pt at 2.6 Å", "on_the_relaxed_bare_face": "each element's outermost atom lies at a depth of 0.0 Å for Pt and 0.0 Å for Nb", "note": "The lattice lengths are the unstrained crystal's, and the bare levels the strained film's.", "bare_work_function_eV": 4.66}, "fit": "2 cells of Nb₃Pt(100) on 5 of TaN(100), with [01-1] along [01-3], in 48.1 Å² and 100 atoms; the film is strained by −4.9% and −4.9% in the plane and +3.9% along its normal", "values": {"work_of_separation_J_per_m2": 3.36, "shortest_distance_across_A": 2.2, "contact_potential_eV": 1.49}, "standard_errors": {}, "definitions": {"work_of_separation_J_per_m2": "The energy to part the interface into two relaxed slabs, with the film still strained.", "shortest_distance_across_A": "The shortest distance between an atom of the substrate and one of the film.", "contact_potential_eV": "The film's work function less the substrate's, on the bare faces that join."}, "search": ["the learned potential PET-MAD, with D3's dispersion, relaxed 32 placings of 2 pairs of endings, and has a work of separation of 3.50 J/m² for this one", "TaN ends, before relaxing and in one cell of its face, in TaN, TaN at 2.2 Å", "Nb₃Pt ends, before relaxing and in one cell of its face, in Nb₂Pt, Nb at 1.3 Å, Nb₂Pt at 2.6 Å"], "other_endings": ["in the same DFT with Nb₃Pt ending in Nb, Nb₂Pt at 1.3 Å, Nb at 2.6 Å, which ranks 0.50 J/m² behind: contact potential +0.43 eV and work of separation 2.87 J/m², with a bare work function of 3.59 eV for Nb₃Pt and Nb–N nearest across (its joined cell's furthest atom, of Nb, moved 0.88 Å)"], "bonding": "shortest distance across 2.20 Å (Nb–N, the film's atom first); contacts within 1.17 times their covalent radii and 0.7 Å of both atoms' shortest: Nb–N 4.2 per nm² at 2.20–2.21 Å, Nb–Ta 12.5 per nm² at 2.74–3.48 Å, Pt–Ta 10.4 per nm² at 2.78–3.30 Å", "structure": {"cell_A": [[3.103, 6.206, 0.0], [-6.206, 3.103, 0.0], [0.0, 0.0, 40.32]], "symbols": "Ta N Ta N Ta N Ta N Ta N Ta N Ta N Ta N Ta N Ta N Ta N Ta N Ta N Ta N Ta N Ta N Ta N Ta N Ta N Ta N Ta N Ta N Ta N Ta N Ta N Ta N Ta N Ta N Ta N Ta N Nb Nb Nb Pt Nb Nb Nb Pt Nb Nb Nb Pt Nb Nb Nb Pt Nb Nb Nb Pt Nb Nb Nb Pt Nb Nb Nb Pt Nb Nb Nb Pt Nb Nb Nb Pt Nb Nb Nb Pt", "substrate_atoms": 60, "positions_from_the_learned_potential_A": [[-1.83, 4.55, 7.66], [-3.38, 3.0, 7.3], [-3.34, 3.02, 9.59], [-1.79, 4.58, 9.84], [-1.84, 4.57, 12.05], [-3.4, 3.01, 11.84], [-3.35, 3.22, 14.12], [-1.67, 4.69, 14.2], [-1.87, 4.61, 16.35], [-3.32, 2.92, 16.41], [-3.35, 3.15, 18.75], [-1.64, 4.57, 18.4], [-1.83, 7.65, 7.66], [-3.38, 6.11, 7.3], [-3.34, 6.13, 9.59], [-1.79, 7.68, 9.84], [-1.84, 7.67, 12.05], [-3.4, 6.11, 11.84], [-3.36, 6.07, 14.07], [-1.79, 7.73, 14.28], [-1.86, 7.7, 16.53], [-3.38, 6.22, 16.33], [-3.3, 6.02, 18.61], [-1.71, 7.64, 18.63], [-4.93, 4.55, 7.66], [2.83, 6.11, 7.3], [2.87, 6.13, 9.59], [-4.89, 4.58, 9.84], [-4.95, 4.57, 12.05], [2.8, 6.11, 11.84], [2.73, 6.17, 14.06], [-5.03, 4.6, 14.22], [-4.76, 4.6, 16.34], [2.95, 6.2, 16.31], [2.81, 6.18, 18.62], [-4.98, 4.62, 18.44], [1.27, 4.55, 7.66], [-0.28, 3.0, 7.3], [-0.24, 3.02, 9.59], [1.31, 4.58, 9.84], [1.26, 4.57, 12.05], [-0.3, 3.01, 11.84], [-0.22, 3.09, 14.06], [1.32, 4.55, 14.34], [1.34, 4.67, 16.57], [-0.24, 3.05, 16.3], [-0.33, 2.92, 18.96], [1.23, 4.52, 18.67], [-1.83, 1.45, 7.66], [-0.28, 6.11, 7.3], [-0.24, 6.13, 9.59], [-1.79, 1.48, 9.84], [-1.84, 1.46, 12.05], [-0.3, 6.11, 11.84], [-0.12, 6.2, 14.06], [-1.81, 1.66, 14.21], [-1.81, 1.34, 16.36], [-0.31, 6.13, 16.28], [-0.22, 6.09, 19.3], [-1.9, 1.45, 18.43], [-4.84, 4.58, 33.02], [-2.09, 8.09, 31.73], [-2.93, 2.64, 31.73], [-0.96, 0.71, 31.85], [-4.84, 4.58, 30.47], [2.53, 5.76, 29.16], [-2.89, 6.51, 29.16], [-4.06, 2.25, 29.08], [-4.83, 4.58, 27.78], [-2.11, 8.08, 26.48], [-2.9, 2.64, 26.48], [-0.95, 0.71, 26.48], [-4.83, 4.57, 25.08], [2.52, 5.75, 23.69], [-2.89, 6.51, 23.67], [-4.11, 2.26, 23.83], [-4.84, 4.56, 22.27], [-2.01, 7.99, 20.8], [-2.83, 2.54, 21.39], [-0.86, 0.73, 21.16], [-0.19, 6.13, 33.02], [-0.53, 3.43, 31.73], [1.73, 4.19, 31.73], [-2.51, 5.36, 31.85], [-0.18, 6.13, 30.47], [-2.13, 4.21, 29.16], [-1.34, 1.85, 29.16], [0.59, 3.81, 29.08], [-0.18, 6.13, 27.78], [-0.55, 3.42, 26.48], [1.75, 4.19, 26.48], [-2.51, 5.36, 26.48], [-0.19, 6.14, 25.05], [-2.14, 4.23, 23.93], [-1.35, 1.83, 23.93], [0.64, 3.81, 23.9], [-0.18, 6.16, 22.25], [-0.57, 3.54, 21.55], [1.66, 4.28, 20.84], [-2.61, 5.33, 21.16]], "relaxed_positions_A": [[-1.83, 4.55, 7.66], [-3.38, 3.0, 7.3], [-3.34, 3.02, 9.59], [-1.79, 4.58, 9.84], [-1.84, 4.57, 12.05], [-3.4, 3.01, 11.84], [-3.37, 3.17, 14.08], [-1.67, 4.66, 14.26], [-1.93, 4.51, 16.39], [-3.33, 2.83, 16.28], [-3.35, 3.13, 18.51], [-1.65, 4.66, 18.43], [-1.83, 7.65, 7.66], [-3.38, 6.11, 7.3], [-3.34, 6.13, 9.59], [-1.79, 7.68, 9.84], [-1.84, 7.67, 12.05], [-3.4, 6.11, 11.84], [-3.37, 5.99, 14.08], [-1.8, 7.66, 14.23], [-1.86, 7.68, 16.52], [-3.39, 6.23, 16.35], [-3.36, 5.99, 18.64], [-1.77, 7.65, 18.64], [-4.93, 4.55, 7.66], [2.83, 6.11, 7.3], [2.87, 6.13, 9.59], [-4.89, 4.58, 9.84], [-4.95, 4.57, 12.05], [2.8, 6.11, 11.84], [2.68, 6.07, 14.06], [-5.1, 4.51, 14.22], [-4.71, 4.57, 16.32], [2.99, 6.17, 16.26], [2.77, 6.18, 18.53], [-4.99, 4.61, 18.43], [1.27, 4.55, 7.66], [-0.28, 3.0, 7.3], [-0.24, 3.02, 9.59], [1.31, 4.58, 9.84], [1.26, 4.57, 12.05], [-0.3, 3.01, 11.84], [-0.28, 3.06, 14.07], [1.32, 4.41, 14.37], [1.31, 4.72, 16.55], [-0.26, 3.02, 16.36], [-0.37, 2.93, 18.86], [1.23, 4.53, 18.65], [-1.83, 1.45, 7.66], [-0.28, 6.11, 7.3], [-0.24, 6.13, 9.59], [-1.79, 1.48, 9.84], [-1.84, 1.46, 12.05], [-0.3, 6.11, 11.84], [-0.09, 6.12, 14.06], [-1.84, 1.61, 14.25], [-1.79, 1.25, 16.38], [-0.35, 6.09, 16.28], [-0.28, 6.06, 19.3], [-1.97, 1.4, 18.44], [-4.83, 4.67, 33.01], [-2.08, 8.18, 31.72], [-2.92, 2.73, 31.72], [-0.95, 0.8, 31.85], [-4.83, 4.67, 30.46], [2.54, 5.85, 29.16], [-2.88, 6.6, 29.15], [-4.05, 2.35, 29.08], [-4.82, 4.67, 27.78], [-2.1, 8.17, 26.47], [-2.89, 2.73, 26.47], [-0.94, 0.8, 26.47], [-4.82, 4.67, 25.09], [2.56, 5.85, 23.73], [-2.88, 6.61, 23.75], [-4.08, 2.34, 23.75], [-4.82, 4.66, 22.21], [-1.99, 8.07, 20.79], [-2.8, 2.66, 21.29], [-0.82, 0.83, 21.13], [-0.18, 6.22, 33.01], [-0.52, 3.52, 31.72], [1.74, 4.28, 31.72], [-2.5, 5.45, 31.85], [-0.17, 6.23, 30.46], [-2.12, 4.3, 29.16], [-1.33, 1.95, 29.15], [0.6, 3.9, 29.08], [-0.17, 6.23, 27.78], [-0.54, 3.52, 26.47], [1.76, 4.28, 26.47], [-2.5, 5.45, 26.47], [-0.17, 6.25, 25.08], [-2.14, 4.3, 23.91], [-1.32, 1.94, 23.89], [0.67, 3.94, 23.86], [-0.13, 6.27, 22.29], [-0.57, 3.63, 21.51], [1.68, 4.34, 20.81], [-2.55, 5.44, 21.24]], "largest_force_eV_per_A": 0.074}, "run_times": ["structure search with the learned potential PET-MAD and D3 (100 atoms): 324 s on 16 vCPUs (Intel Xeon).", "r²SCAN+rVV10 relaxation of a slab in our DFT code, 5 runs (40 to 100 atoms): 42 to 220 s each on 16 vCPUs (AMD EPYC).", "r²SCAN+rVV10 single point of a slab in our DFT code, 5 runs (40 to 100 atoms): 55 to 257 s each on 16 vCPUs (AMD EPYC, Intel Xeon)."]}